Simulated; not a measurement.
{"formula": "Bi2O2(SeO3)", "space_group": "Aem2", "property": "the electronic and static permittivities, Born charges and optical vibrations at Γ", "method": {"name": "the dielectric response, starting from the crystal as relaxed in PBEsol", "program": "our DFT code", "run_in": "PBEsol", "as_run": ["Our DFT code calculated the response to a field and the vibrations at Γ by perturbation theory in PBEsol, for the relaxed crystal."], "by_quantity": ["birefringence: PBEsol, of the electrons alone, at long wavelengths; in size", "refractive index: PBEsol, of the electrons alone, at long wavelengths"], "in_general": "Perturbation theory gives the electronic permittivity and, except in most magnets, the Born charges. Where it can't take the ground state's functional, another stands in. Harmonic vibrations give the ions' part. Against measurements, r²SCAN's electronic permittivity was typically 5% off (HSE06's 2%), at worst 31% high or 66% low, and the top frequency 3%. Across 120 crystals, r²SCAN's static permittivity was typically 4% off below 20, and 21% above. Our DFT code gives the electrons' response and force constants. A repeat uses VASP. Our own scripts take slopes where runs give only forces or Berry phases, impose symmetry and sum rules, find the modes, and apply Gonze and Lee's formulas."}, "notes": ["Our DFT code calculated the response to a field and the vibrations at Γ by perturbation theory in PBEsol, for the relaxed crystal."], "caution": "Some of these results are doubtful; see the notes after them.", "structure": {"cell": {"a": 11.327, "b": 16.356, "c": 5.491}, "sites": [["Bi", "4c", 0.1162, 0.25, 0], ["Bi", "4c", 0.3752, 0.25, 0.4761], ["Bi", "8d", 0.1115, 0.0849, 0.4687], ["Se", "8d", 0.361, 0.0875, 0.9621], ["O", "4a", 0, 0, 0.2482], ["O", "4c", 0.2008, 0.25, 0.3686], ["O", "8d", 0.0084, 0.1625, 0.2039], ["O", "8d", 0.2369, 0.0512, 0.1002], ["O", "8d", 0.2946, 0.1569, 0.7655], ["O", "8d", 0.4246, 0.1492, 0.1791]], "relaxed_in": "PBEsol", "starting_structure": "a measured one from the Crystallography Open Database"}, "values": {"electronic_permittivity": 5.26, "static_permittivity": null, "refractive_index": 2.294, "birefringence": 0.136, "lowest_optical_vibration_at_Γ_in_cm⁻¹": -24, "highest_vibration_at_Γ_without_the_longitudinal_shift_in_cm⁻¹": 786, "highest_vibration_at_Γ_with_the_longitudinal_shift_in_cm⁻¹": 789}, "notes_on_the_results": {"notes": ["Electronic permittivity ε∞, with the ions held: 4.96 along a, 5.24 along b and 5.59 along c, with a mean of 5.26. Well below the gap and above the vibrations, the mean gives a refractive index of 2.294, and the birefringence is 0.136. Light that passes straight through the layers has indices of 2.288 and 2.364, which differ by 0.076.", "Born charges in e, as means over directions, with their range over an element's sites: Bi +4.12 to +4.53, Se +3.02, O −2.69 to −2.15.", "The static permittivity is too unsure to count as a result. A vibration at Γ is imaginary, at 24i cm⁻¹, so in PBEsol the crystal would distort, unless zero-point motion or heat holds it. The ions' response holds only at a minimum. Moving the atoms along the vibration at 24i cm⁻¹ would lower the space group to Pc. From the electrons and the real vibrations alone, the static permittivity would be 15.0 along a, 17.3 along b and 33.4 along c, with a mean of 21.9.", "Optical vibrations at Γ, without the longitudinal shift, run from 24i to 786 cm⁻¹, and number 93. The lowest one's kinetic energy is 65% Bi and 27% O, and the highest one's 89% O and 11% Se. With the field that a long polar wave brings, the highest frequency in any direction is 789 cm⁻¹.", "By site, the lowest vibration's kinetic energy is 49% Bi3, 17% O2 and 16% Bi2."], "on_the_method": {"caveats": ["The static permittivity is too unsure to count as a result. A vibration at Γ is imaginary, at 24i cm⁻¹, so in PBEsol the crystal would distort, unless zero-point motion or heat holds it."]}}, "run_times": {"this_calculation": ["Our DFT code, PBEsol DFPT Γ-point phonons, permittivity and Born charges with their ground state (32 atoms, 45 k-points, further k-points of its own for the field's response): 6.8 min on 16 vCPUs (Intel Xeon).", "Our DFT code, PBEsol DFPT Γ-point phonons with their ground state (32 atoms, 120 k-points): 9.6 min on 16 vCPUs (Intel Xeon).", "Together these used 4.4 vCPU-hours."]}}